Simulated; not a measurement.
{"formula": "Zr3TiC2Se2", "space_group": "P3m1", "property": "orbital make-up of the electronic states", "method": {"name": "r²SCAN, with Löwdin's projections of the states", "program": "our DFT code", "known_error": "In our tests on 61 crystals, our DFT code and VASP agreed within 0.05 eV on a centre and 1 point on a share nine times in ten, but another choice of orbitals often changes a share by 10 to 60% of itself, and typically moves a centre by 0.1 eV, or by 0.3 for an early metal's d and 0.7 for a metal's p."}, "notes": ["Our DFT code projects the states on free atoms' orbitals, made orthogonal by Löwdin's method, and our own script averages over energy, so counts and shares are approximate.", "A shell's centre is the mean energy of the middle 80% of its filled states, over all its element's atoms, and its marks are the means around their 10% and 90% points. Its count includes its share of the bonds, so a formally empty shell has one too.", "Energies are from the Fermi level, and states are counted down to −17 eV. A shell may have gaps between its marks, so its centre is a mean and needn't be a level. Weight in a distant band can pull a mark far out, and the centre too.", "Densities of states are of both spins, and are converged to about 5%, except beside narrow peaks and in dips. Those at the Fermi level are averaged over about 0.1 eV, so beside a steep edge they take in its tail.", "The rest of the states lies in shells that aren't named, such as most elements' outer s, or in no orbital, as between the atoms. Most metals' empty p shells aren't projected on, so their neighbours' counts and shares take in part of that weight.", "These states are calculated without spin–orbit coupling, which would split Se 4p."], "values": {"filled_shells": {"Zr 4d": {"electrons_per_atom": 3.0, "centre_eV": -3.46, "lower_mark_eV": null, "upper_mark_eV": -0.7}, "Ti 3d": {"electrons_per_atom": 2.8, "centre_eV": -2.74, "lower_mark_eV": -7.1, "upper_mark_eV": -0.5}, "C 2p": {"electrons_per_atom": 3.3, "centre_eV": -3.47, "lower_mark_eV": -4.9, "upper_mark_eV": -2.6}, "Se 4p": {"electrons_per_atom": 4.6, "centre_eV": -4.65, "lower_mark_eV": -6.4, "upper_mark_eV": -2.5}}, "states_at_the_fermi_level_per_eV_per_atom": 0.2, "mean_states_per_eV_per_atom_in_ranges_from_the_fermi_level": {"−1.5 to 0 eV": 0.3, "−0.3 to 0 eV": 0.19, "0 to 0.3 eV": 0.25, "0 to 1.5 eV": 0.43}, "shares_at_the_fermi_level_percent": {"Zr 4d": 53, "Ti 3d": 37, "C 2p": 3, "Se 4p": 3, "the rest": 3}, "states_at_the_fermi_level_per_eV_per_atom_of_its_element": {"Zr 4d": 0.28, "Ti 3d": 0.59, "C 2p": 0.026, "Se 4p": 0.024}}, "structure": {"cell": {"a": 3.434, "c": 12.335}, "sites": [["Zr", "1a", 0, 0, 0], ["Zr", "1a", 0, 0, 0.3173], ["Zr", "1b", "1/3", "2/3", 0.515], ["Ti", "1b", "1/3", "2/3", 0.8174], ["C", "1c", "2/3", "1/3", 0.416], ["C", "1c", "2/3", "1/3", 0.9013], ["Se", "1a", 0, 0, 0.6732], ["Se", "1b", "1/3", "2/3", 0.159]], "relaxed_in": "r²SCAN", "starting_structure": "a calculated one from the Open Quantum Materials Database"}, "ground_state": {"method": "r²SCAN", "program": "our DFT code", "energy_above_hull_meV_per_atom": 20, "magnetic_order": "none"}, "notes_on_the_results": {"notes": ["Part of Zr 4d lies far down, among the s bands, which pull its lower mark down to −9.0 eV, so that isn't given as a value.", "Within 1.5 eV of the Fermi level the density of states, per eV and atom and averaged over about 0.1 eV, is highest (0.81) at the upper end of that range. Within 1.5 eV of the Fermi level it is lowest (0.18) at −0.25 eV."]}, "run_times": {"this_property": ["Our DFT code, r²SCAN single point with density of states (8 atoms, 432 k-points, 2,904-point k-mesh for the density of states): 21 s on 16 vCPUs (AMD EPYC)."]}}